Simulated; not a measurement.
{"material": "amorphous Hf₀.₇Tm₀.₃O₁.₈₅ on InGaAs₂", "family": "amorphous insulators on silicon, germanium and other cubic channels", "design": {"channel": "InGaAs2", "host": "Hf", "guest": "Tm", "share": 0.3, "nitrogen": 0}, "what": "one periodic stack of amorphous Hf₀.₇Tm₀.₃O₁.₈₅ and InGaAs₂(001), with two interfaces", "formula": "Ga24Hf33In24Tm14As40O99", "method": "A stack is periodic, with two abrupt interfaces on InGaAs₂(001), and has no native oxide, interlayer, hydrogen or fixed charge. Both of the channel's faces end in Ga and In. The insulator has just enough extra anions to take the electrons of the faces' cut bonds. The channel is an unstrained, ordered cell of eight atoms, and not a random alloy. The insulator was melted and quenched between the faces by the learned potential PET-MAD, with every mass set to 25 u, under restraints that keep the channel whole, its back bonds free of anions, the anions apart and the film unpolarised. Then r²SCAN relaxed it for up to about eight steps at one k-point, with the channel's inner planes held, and lined up the two sides by the potentials at their atoms. The insulator's edges are medians over 6 cells of the glass alone, which PET-MAD quenched and r²SCAN relaxed. They are from PBE0 with 1/ε∞ of exact exchange, in one snapshot of PET-MAD's zero-point and 300 K vibrations. The channel's edges are HSE06's at r²SCAN's lattice, with the valence edge raised as spin–orbit coupling raises r²SCAN's. The code is our DFT code, but for the channel's lattice and spin–orbit shift and the glass's ε∞, which are VASP's.", "check_against_measurements": {"summary": "This method failed its check, against internal photoemission from one group on 12 channels and photoemission from seven groups on silicon. Between channels, a change in the insulator's conduction edge over the channel's valence edge was 0.68 eV off (root mean square), where 0.5 was allowed and predicting no change gives 0.70. A change of insulator was 0.69 eV off for electrons, against 0.64, and 0.87 for holes, against 0.92. Without silica, both were about twice as far off as predicting no change. Against internal photoemission, the conduction edges of insulators other than silica lay 0.5 eV too low on silicon, on average, and 0.5 eV too high on germanium. Barriers for holes were 0.7 eV too high on average, and Al₂O₃'s and HfO₂'s on silicon 0.9 to 2.3 eV too high. Nine of the alloy channels weren't compared, SiGe among them. The channel's gap, which the barrier for electrons subtracts, is unchecked, as are the density, the permittivity and the bonds.", "properties": {}}, "known_limit": "Where our DFT code holds a lanthanide's 4f shell in the core, it uses pslibrary's PAW files with an added f projector. That projector was set by agreement with VASP, so a repeat in VASP isn't wholly independent.", "caveats": ["The potential feels no long-range field, and it sets where the ions near the interface end up, and so the interface's dipole. Melting eight pairs again in r²SCAN moved their mean barriers by up to 0.7 eV, and the standard errors leave that out.", "A stack has a gap if r²SCAN gives it over 0.3 eV at its one k-point. The others are averaged in, and the mean is unsound if they are the majority.", "The learned potential treated Tm as Lu. DFT has Tm with its 4f shell in the core, so the edges leave out any 4f levels.", "By our own rule, a cell is partly crystallised if its cations' strongest Bragg peak is over half a perfect crystal's. Glassy ones have 0.15 to 0.4 of it, and some lie between.", "The hybrid's gaps of these glasses can miss those of real films by about 2 eV either way. Silica's is 9.9 eV against a measured 8.9 (Afanas'ev and Stesmans, 2000)."], "against_photoemission": "This very pair wasn't compared. In the check's HfO₂ on InGaAs₂, the insulator's conduction edge over the channel's valence edge is within 0.1 eV of one group's measured value, and the barrier for holes is 0.55 eV above what follows from that group's gap of the insulator. This design may miss by another amount.", "this_stack": {"electron_barrier_ev": 2.764, "hole_barrier_ev": 2.809, "r2scan_gap_at_one_k_point_ev": 1.393}, "mean_of_all_stacks": {"electron_barrier_ev": 3.047, "hole_barrier_ev": 2.526, "percent_with_a_gap": 100.0}, "partly_crystallised": false, "strongest_bragg_peak_of_the_cations": 0.224, "mean_atom_of_the_channel_faces": {"bonds_to_insulator_anions": 2.188, "bonds_to_insulator_cations": 0.0, "bonds_along_the_face": 0.0, "share_with_under_four_bonds": 0.062}, "largest_force_left_ev_angstrom": 0.386, "quench_ps": 13.8, "structure_from_learned_potential": {"lattice_angstrom": [[11.782, 0.0, 0.0], [0.0, 11.782, 0.0], [0.0, 0.0, 31.014]], "sites_fractional": [["Ga", 0.0012, 0.9996, 0.4676], ["In", 0.2409, 0.2054, 0.4908], ["Ga", 0.9873, 0.5154, 0.478], ["In", 0.2028, 0.7385, 0.4847], ["Ga", 0.5551, 0.0143, 0.469], ["In", 0.7354, 0.2349, 0.4678], ["Ga", 0.5364, 0.5415, 0.4666], ["In", 0.7738, 0.771, 0.4751], ["As", 0.1147, 0.3659, 0.4383], ["As", 0.399, 0.1334, 0.4322], ["As", 0.1205, 0.8734, 0.4249], ["As", 0.3785, 0.6429, 0.4339], ["As", 0.6158, 0.3796, 0.4229], ["As", 0.8939, 0.136, 0.4242], ["As", 0.6314, 0.8712, 0.4227], ["As", 0.8952, 0.6391, 0.4257], ["Ga", 0.0088, 0.2602, 0.3802], ["In", 0.2633, 0.0087, 0.3819], ["Ga", 0.0061, 0.7541, 0.3769], ["In", 0.2496, 0.497, 0.3857], ["Ga", 0.4988, 0.2538, 0.3788], ["In", 0.7583, 0.007, 0.3782], ["Ga", 0.4985, 0.7539, 0.3801], ["In", 0.7576, 0.5067, 0.3801], ["As", 0.1151, 0.125, 0.3324], ["As", 0.385, 0.375, 0.3324], ["As", 0.1151, 0.625, 0.3324], ["As", 0.385, 0.875, 0.3324], ["As", 0.6151, 0.125, 0.3324], ["As", 0.885, 0.375, 0.3324], ["As", 0.6151, 0.625, 0.3324], ["As", 0.885, 0.875, 0.3324], ["Ga", 0.0, 0.0, 0.2849], ["In", 0.25, 0.25, 0.2849], ["Ga", 0.0, 0.5, 0.2849], ["In", 0.25, 0.75, 0.2849], ["Ga", 0.5, 0.0, 0.2849], ["In", 0.75, 0.25, 0.2849], ["Ga", 0.5, 0.5, 0.2849], ["In", 0.75, 0.75, 0.2849], ["As", 0.1151, 0.375, 0.2374], ["As", 0.385, 0.125, 0.2374], ["As", 0.1151, 0.875, 0.2374], ["As", 0.385, 0.625, 0.2374], ["As", 0.6151, 0.375, 0.2374], ["As", 0.885, 0.125, 0.2374], ["As", 0.6151, 0.875, 0.2374], ["As", 0.885, 0.625, 0.2374], ["Ga", 0.0, 0.25, 0.1899], ["In", 0.25, 0.0, 0.1899], ["Ga", 0.0, 0.75, 0.1899], ["In", 0.25, 0.5, 0.1899], ["Ga", 0.5, 0.25, 0.1899], ["In", 0.75, 0.0, 0.1899], ["Ga", 0.5, 0.75, 0.1899], ["In", 0.75, 0.5, 0.1899], ["As", 0.1151, 0.125, 0.1425], ["As", 0.385, 0.375, 0.1425], ["As", 0.1151, 0.625, 0.1425], ["As", 0.385, 0.875, 0.1425], ["As", 0.6151, 0.125, 0.1425], ["As", 0.885, 0.375, 0.1425], ["As", 0.6151, 0.625, 0.1425], ["As", 0.885, 0.875, 0.1425], ["Ga", 0.0032, 0.0014, 0.0952], ["In", 0.2445, 0.2543, 0.0942], ["Ga", 0.996, 0.5035, 0.0975], ["In", 0.2534, 0.7486, 0.0928], ["Ga", 0.4877, 0.0137, 0.0966], ["In", 0.7404, 0.2547, 0.0928], ["Ga", 0.4948, 0.5023, 0.0922], ["In", 0.7489, 0.7496, 0.0984], ["As", 0.1124, 0.3901, 0.048], ["As", 0.3603, 0.118, 0.0449], ["As", 0.1113, 0.873, 0.0476], ["As", 0.3898, 0.6346, 0.0383], ["As", 0.5905, 0.3657, 0.044], ["As", 0.8892, 0.132, 0.0468], ["As", 0.617, 0.8897, 0.0559], ["As", 0.8707, 0.6165, 0.0519], ["Ga", 0.9663, 0.2975, 0.005], ["In", 0.2362, 0.984, 0.9911], ["Ga", 0.9907, 0.738, 0.0082], ["In", 0.2197, 0.5306, 0.9963], ["Ga", 0.4607, 0.2402, 0.9944], ["In", 0.7895, 0.96, 0.0106], ["Ga", 0.4999, 0.8001, 0.0018], ["In", 0.7267, 0.4996, 0.0043], ["O", 0.5505, 0.9476, 0.6717], ["O", 0.1122, 0.5853, 0.509], ["O", 0.6161, 0.0496, 0.586], ["O", 0.6087, 0.2166, 0.6408], ["O", 0.3036, 0.3011, 0.7065], ["O", 0.3833, 0.3361, 0.9596], ["O", 0.1344, 0.348, 0.7656], ["O", 0.9217, 0.7028, 0.908], ["O", 0.2401, 0.4378, 0.8415], ["O", 0.6208, 0.3955, 0.5903], ["O", 0.4737, 0.819, 0.8838], ["Hf", 0.1917, 0.4859, 0.5543], ["Tm", 0.9688, 0.1249, 0.6287], ["O", 0.462, 0.6509, 0.7197], ["O", 0.7097, 0.9106, 0.8168], ["Tm", 0.708, 0.5438, 0.6545], ["O", 0.4046, 0.4503, 0.7719], ["Hf", 0.881, 0.1226, 0.7334], ["O", 0.9105, 0.4665, 0.8007], ["Tm", 0.691, 0.0572, 0.6545], ["O", 0.611, 0.8401, 0.9569], ["O", 0.6901, 0.6047, 0.9529], ["O", 0.6735, 0.6045, 0.4866], ["Tm", 0.9938, 0.9007, 0.8983], ["O", 0.7358, 0.3161, 0.527], ["Hf", 0.7727, 0.0435, 0.8574], ["O", 0.214, 0.4916, 0.9315], ["Hf", 0.5733, 0.795, 0.703], ["Tm", 0.0885, 0.7172, 0.7835], ["O", 0.7804, 0.4638, 0.8714], ["O", 0.388, 0.7715, 0.8088], ["O", 0.3943, 0.847, 0.7046], ["Hf", 0.581, 0.2162, 0.9014], ["Hf", 0.4543, 0.3807, 0.5659], ["O", 0.2745, 0.665, 0.8682], ["O", 0.766, 0.8901, 0.6175], ["O", 0.5542, 0.4244, 0.6934], ["O", 0.824, 0.6962, 0.7894], ["O", 0.3005, 0.7299, 0.6406], ["O", 0.9903, 0.8433, 0.8319], ["Tm", 0.1191, 0.6411, 0.9067], ["Hf", 0.8316, 0.8639, 0.7746], ["O", 0.8456, 0.3828, 0.9842], ["O", 0.7114, 0.598, 0.5839], ["O", 0.1053, 0.2225, 0.677], ["O", 0.6098, 0.0422, 0.8865], ["O", 0.0512, 0.0692, 0.7375], ["O", 0.1596, 0.8188, 0.9056], ["O", 0.4396, 0.4936, 0.8793], ["O", 0.3804, 0.3588, 0.6244], ["O", 0.3625, 0.1481, 0.6472], ["Hf", 0.4982, 0.953, 0.923], ["O", 0.8146, 0.1432, 0.5906], ["Hf", 0.5582, 0.5155, 0.75], ["Hf", 0.2549, 0.4459, 0.7414], ["O", 0.6742, 0.1522, 0.8088], ["O", 0.2175, 0.2378, 0.891], ["O", 0.5358, 0.6027, 0.8106], ["Hf", 0.1535, 0.0098, 0.5643], ["O", 0.2165, 0.8377, 0.5439], ["O", 0.2391, 0.5985, 0.7747], ["Hf", 0.1875, 0.1813, 0.7341], ["O", 0.108, 0.0685, 0.5044], ["Tm", 0.8652, 0.615, 0.8494], ["Hf", 0.6537, 0.7557, 0.587], ["Hf", 0.3203, 0.3783, 0.9016], ["O", 0.8907, 0.9193, 0.4944], ["O", 0.2149, 0.892, 0.8095], ["Tm", 0.574, 0.7788, 0.827], ["Hf", 0.2974, 0.8344, 0.8663], ["Hf", 0.7144, 0.49, 0.5343], ["O", 0.3489, 0.9932, 0.8927], ["O", 0.1381, 0.4186, 0.6095], ["O", 0.6199, 0.7115, 0.6497], ["O", 0.6971, 0.4404, 0.7754], ["O", 0.86, 0.656, 0.6447], ["Hf", 0.0698, 0.4162, 0.8241], ["Hf", 0.7605, 0.7591, 0.9286], ["Tm", 0.8091, 0.9812, 0.5521], ["Hf", 0.6673, 0.2235, 0.5765], ["O", 0.6956, 0.69, 0.8734], ["O", 0.4235, 0.0363, 0.7972], ["Hf", 0.3025, 0.6878, 0.7007], ["Tm", 0.7839, 0.3204, 0.8142], ["O", 0.1888, 0.1343, 0.796], ["Hf", 0.3402, 0.761, 0.5811], ["Hf", 0.5876, 0.062, 0.7675], ["O", 0.8589, 0.4784, 0.6905], ["Hf", 0.3555, 0.9008, 0.7667], ["O", 0.797, 0.9037, 0.8981], ["O", 0.5262, 0.1686, 0.7244], ["O", 0.728, 0.8221, 0.536], ["O", 0.3949, 0.8987, 0.9752], ["Hf", 0.1007, 0.915, 0.6954], ["O", 0.2672, 0.0242, 0.7207], ["Hf", 0.4554, 0.0499, 0.56], ["Tm", 0.3113, 0.1257, 0.8478], ["O", 0.4705, 0.9525, 0.5118], ["Tm", 0.8424, 0.3379, 0.9161], ["O", 0.9901, 0.9905, 0.5792], ["O", 0.9964, 0.2632, 0.9493], ["O", 0.4991, 0.7429, 0.5676], ["O", 0.9993, 0.8662, 0.7523], ["Hf", 0.0664, 0.9944, 0.8028], ["O", 0.6834, 0.6138, 0.7224], ["O", 0.0513, 0.5851, 0.8433], ["O", 0.8915, 0.0295, 0.8001], ["O", 0.5253, 0.4752, 0.5203], ["O", 0.8388, 0.1684, 0.6753], ["O", 0.8752, 0.8284, 0.9795], ["O", 0.9185, 0.0767, 0.8918], ["O", 0.1138, 0.0447, 0.9505], ["O", 0.2027, 0.7983, 0.7328], ["Tm", 0.6174, 0.5243, 0.8955], ["Hf", 0.8671, 0.8163, 0.6619], ["Tm", 0.0137, 0.5801, 0.6729], ["O", 0.6397, 0.3599, 0.9269], ["O", 0.4391, 0.2493, 0.8704], ["O", 0.9888, 0.316, 0.8645], ["O", 0.1923, 0.9618, 0.6423], ["O", 0.9492, 0.9736, 0.6714], ["O", 0.2067, 0.5431, 0.6912], ["O", 0.765, 0.8224, 0.7139], ["O", 0.1123, 0.0323, 0.8628], ["O", 0.5261, 0.1337, 0.9552], ["Hf", 0.4813, 0.2761, 0.6766], ["O", 0.8794, 0.4972, 0.5191], ["Hf", 0.3636, 0.5713, 0.8252], ["O", 0.0931, 0.6532, 0.9775], ["O", 0.8844, 0.257, 0.7662], ["Hf", 0.8336, 0.543, 0.7489], ["O", 0.75, 0.2171, 0.8784], ["O", 0.6693, 0.0929, 0.5006], ["Hf", 0.361, 0.9841, 0.6613], ["O", 0.4993, 0.2248, 0.5522], ["O", 0.5462, 0.8776, 0.7626], ["O", 0.9959, 0.6121, 0.7386], ["O", 0.0383, 0.7691, 0.6693], ["Hf", 0.0692, 0.1601, 0.9065], ["O", 0.735, 0.0296, 0.7335], ["O", 0.1328, 0.167, 0.5959], ["O", 0.2963, 0.1051, 0.5448], ["O", 0.3849, 0.9324, 0.5997], ["O", 0.3066, 0.5944, 0.5656], ["Hf", 0.2194, 0.2742, 0.6329], ["O", 0.2907, 0.3614, 0.535]]}, "structure_after_r2scan": {"lattice_angstrom": [[11.782, 0.0, 0.0], [0.0, 11.782, 0.0], [0.0, 0.0, 31.014]], "sites_fractional": [["Ga", 0.0, 0.9904, 0.4662], ["In", 0.2513, 0.2083, 0.4888], ["Ga", 0.9927, 0.5096, 0.4764], ["In", 0.2042, 0.7298, 0.4844], ["Ga", 0.5644, 0.0055, 0.4748], ["In", 0.7394, 0.2279, 0.4698], ["Ga", 0.5373, 0.5331, 0.4666], ["In", 0.774, 0.7633, 0.4747], ["As", 0.1166, 0.3598, 0.4374], ["As", 0.4049, 0.1288, 0.4325], ["As", 0.1236, 0.8665, 0.4245], ["As", 0.3798, 0.639, 0.4343], ["As", 0.6179, 0.372, 0.4235], ["As", 0.8944, 0.1312, 0.4241], ["As", 0.63, 0.8667, 0.4238], ["As", 0.8987, 0.6352, 0.4252], ["Ga", 0.0074, 0.2572, 0.3798], ["In", 0.2635, 0.0079, 0.3831], ["Ga", 0.0057, 0.7531, 0.3767], ["In", 0.2493, 0.4957, 0.3861], ["Ga", 0.4982, 0.251, 0.3788], ["In", 0.755, 0.0037, 0.379], ["Ga", 0.4973, 0.7524, 0.3804], ["In", 0.757, 0.5049, 0.381], ["As", 0.1151, 0.125, 0.3324], ["As", 0.385, 0.375, 0.3324], ["As", 0.1151, 0.625, 0.3324], ["As", 0.385, 0.875, 0.3324], ["As", 0.6151, 0.125, 0.3324], ["As", 0.885, 0.375, 0.3324], ["As", 0.6151, 0.625, 0.3324], ["As", 0.885, 0.875, 0.3324], ["Ga", 0.0, 0.0, 0.2849], ["In", 0.25, 0.25, 0.2849], ["Ga", 0.0, 0.5, 0.2849], ["In", 0.25, 0.75, 0.2849], ["Ga", 0.5, 0.0, 0.2849], ["In", 0.75, 0.25, 0.2849], ["Ga", 0.5, 0.5, 0.2849], ["In", 0.75, 0.75, 0.2849], ["As", 0.1151, 0.375, 0.2374], ["As", 0.385, 0.125, 0.2374], ["As", 0.1151, 0.875, 0.2374], ["As", 0.385, 0.625, 0.2374], ["As", 0.6151, 0.375, 0.2374], ["As", 0.885, 0.125, 0.2374], ["As", 0.6151, 0.875, 0.2374], ["As", 0.885, 0.625, 0.2374], ["Ga", 0.0, 0.25, 0.1899], ["In", 0.25, 0.0, 0.1899], ["Ga", 0.0, 0.75, 0.1899], ["In", 0.25, 0.5, 0.1899], ["Ga", 0.5, 0.25, 0.1899], ["In", 0.75, 0.0, 0.1899], ["Ga", 0.5, 0.75, 0.1899], ["In", 0.75, 0.5, 0.1899], ["As", 0.1151, 0.125, 0.1425], ["As", 0.385, 0.375, 0.1425], ["As", 0.1151, 0.625, 0.1425], ["As", 0.385, 0.875, 0.1425], ["As", 0.6151, 0.125, 0.1425], ["As", 0.885, 0.375, 0.1425], ["As", 0.6151, 0.625, 0.1425], ["As", 0.885, 0.875, 0.1425], ["Ga", 0.0029, 0.0019, 0.0922], ["In", 0.2516, 0.2463, 0.0931], ["Ga", 0.9957, 0.5035, 0.0971], ["In", 0.2492, 0.7515, 0.0931], ["Ga", 0.4859, 0.0149, 0.0957], ["In", 0.7427, 0.2511, 0.0918], ["Ga", 0.4981, 0.4969, 0.0936], ["In", 0.7518, 0.747, 0.0981], ["As", 0.1106, 0.3834, 0.0496], ["As", 0.3519, 0.0991, 0.0422], ["As", 0.1192, 0.8765, 0.0432], ["As", 0.3822, 0.6222, 0.0418], ["As", 0.5896, 0.3613, 0.044], ["As", 0.8801, 0.1221, 0.0429], ["As", 0.6209, 0.8886, 0.0566], ["As", 0.8715, 0.6155, 0.0499], ["Ga", 0.9626, 0.293, 0.0065], ["In", 0.2326, 0.9338, 0.9685], ["Ga", 0.9936, 0.7394, 0.0076], ["In", 0.2095, 0.5258, 0.9972], ["Ga", 0.463, 0.2239, 0.9968], ["In", 0.7711, 0.955, 0.9998], ["Ga", 0.4857, 0.7878, 0.0134], ["In", 0.726, 0.4955, 0.0032], ["O", 0.5526, 0.9199, 0.6664], ["O", 0.1173, 0.5757, 0.5077], ["O", 0.6145, 0.0446, 0.5891], ["O", 0.6221, 0.2151, 0.6422], ["O", 0.3129, 0.2836, 0.7064], ["O", 0.4103, 0.3101, 0.9517], ["O", 0.144, 0.3429, 0.7631], ["O", 0.9315, 0.6941, 0.9055], ["O", 0.2388, 0.427, 0.8417], ["O", 0.6297, 0.3944, 0.5921], ["O", 0.4886, 0.8181, 0.8846], ["Hf", 0.1951, 0.4755, 0.5539], ["Tm", 0.9763, 0.1056, 0.6337], ["O", 0.4565, 0.6338, 0.7184], ["O", 0.7024, 0.9169, 0.8144], ["Tm", 0.709, 0.527, 0.6499], ["O", 0.406, 0.4367, 0.7744], ["Hf", 0.8845, 0.1177, 0.7454], ["O", 0.9099, 0.463, 0.7999], ["Tm", 0.6905, 0.0513, 0.6611], ["O", 0.6528, 0.8687, 0.9545], ["O", 0.692, 0.6086, 0.9527], ["O", 0.6768, 0.5956, 0.4841], ["Tm", 0.0039, 0.9016, 0.9008], ["O", 0.7417, 0.3067, 0.5292], ["Hf", 0.7757, 0.0437, 0.8575], ["O", 0.2205, 0.4847, 0.9321], ["Hf", 0.5718, 0.7733, 0.7005], ["Tm", 0.0898, 0.6942, 0.7856], ["O", 0.7832, 0.4542, 0.8724], ["O", 0.397, 0.7681, 0.8101], ["O", 0.3952, 0.8356, 0.7083], ["Hf", 0.5725, 0.2177, 0.9055], ["Hf", 0.4628, 0.3742, 0.5679], ["O", 0.2713, 0.6624, 0.8648], ["O", 0.7663, 0.8696, 0.6137], ["O", 0.5472, 0.4022, 0.6972], ["O", 0.8103, 0.6918, 0.79], ["O", 0.2971, 0.7314, 0.6452], ["O", 0.056, 0.8217, 0.8365], ["Tm", 0.123, 0.6359, 0.9054], ["Hf", 0.8204, 0.8563, 0.7692], ["O", 0.845, 0.3784, 0.9835], ["O", 0.7123, 0.5973, 0.5792], ["O", 0.1121, 0.2118, 0.6773], ["O", 0.6115, 0.0445, 0.8852], ["O", 0.0546, 0.0501, 0.7382], ["O", 0.184, 0.8176, 0.9159], ["O", 0.4401, 0.4862, 0.8792], ["O", 0.3873, 0.3437, 0.6251], ["O", 0.3768, 0.1307, 0.6435], ["Hf", 0.5156, 0.9518, 0.9266], ["O", 0.8179, 0.1285, 0.5966], ["Hf", 0.5574, 0.502, 0.7502], ["Hf", 0.2654, 0.4329, 0.7381], ["O", 0.72, 0.1459, 0.7974], ["O", 0.2202, 0.2254, 0.8913], ["O", 0.5368, 0.5924, 0.8101], ["Hf", 0.1554, 0.0055, 0.5582], ["O", 0.2116, 0.829, 0.5423], ["O", 0.2467, 0.5904, 0.7716], ["Hf", 0.1919, 0.1684, 0.7352], ["O", 0.1094, 0.0643, 0.5006], ["Tm", 0.8669, 0.6025, 0.8486], ["Hf", 0.647, 0.7512, 0.5854], ["Hf", 0.3213, 0.3673, 0.9004], ["O", 0.8923, 0.9086, 0.4941], ["O", 0.2574, 0.9296, 0.8196], ["Tm", 0.5838, 0.7678, 0.8262], ["Hf", 0.3171, 0.8273, 0.8685], ["Hf", 0.7182, 0.4828, 0.5328], ["O", 0.3516, 0.9869, 0.9015], ["O", 0.1439, 0.3998, 0.6078], ["O", 0.6198, 0.69, 0.647], ["O", 0.6993, 0.4287, 0.7742], ["O", 0.8645, 0.6317, 0.6403], ["Hf", 0.0682, 0.3993, 0.8213], ["Hf", 0.774, 0.7557, 0.9261], ["Tm", 0.8115, 0.971, 0.5529], ["Hf", 0.6744, 0.212, 0.5792], ["O", 0.7012, 0.6811, 0.8728], ["O", 0.4532, 0.0343, 0.8003], ["Hf", 0.2973, 0.684, 0.7061], ["Tm", 0.7925, 0.3189, 0.8152], ["O", 0.1895, 0.1316, 0.7973], ["Hf", 0.3294, 0.757, 0.5844], ["Hf", 0.6084, 0.0423, 0.7697], ["O", 0.8553, 0.4647, 0.6912], ["Hf", 0.3731, 0.9044, 0.7694], ["O", 0.8171, 0.8927, 0.8894], ["O", 0.5558, 0.1293, 0.7169], ["O", 0.7148, 0.8208, 0.5332], ["O", 0.4095, 0.8763, 0.9751], ["Hf", 0.0835, 0.8887, 0.6989], ["O", 0.3041, 0.0358, 0.7266], ["Hf", 0.4498, 0.0499, 0.5664], ["Tm", 0.3155, 0.1094, 0.8482], ["O", 0.4729, 0.9569, 0.517], ["Tm", 0.8403, 0.3214, 0.9167], ["O", 0.9958, 0.9826, 0.5776], ["O", 0.0054, 0.265, 0.9514], ["O", 0.4874, 0.7452, 0.5701], ["O", 0.9883, 0.8436, 0.7562], ["Hf", 0.0807, 0.9752, 0.8041], ["O", 0.6775, 0.5987, 0.7198], ["O", 0.0545, 0.5684, 0.8422], ["O", 0.9032, 0.0043, 0.804], ["O", 0.5318, 0.4663, 0.5203], ["O", 0.852, 0.1513, 0.6849], ["O", 0.8872, 0.8292, 0.9746], ["O", 0.9032, 0.0925, 0.8975], ["O", 0.0958, 0.0279, 0.9462], ["O", 0.2023, 0.8023, 0.7415], ["Tm", 0.6202, 0.5189, 0.8969], ["Hf", 0.8634, 0.7927, 0.6576], ["Tm", 0.0141, 0.5587, 0.6733], ["O", 0.645, 0.3578, 0.9297], ["O", 0.441, 0.2409, 0.8675], ["O", 0.9882, 0.3097, 0.8655], ["O", 0.19, 0.9559, 0.6578], ["O", 0.9432, 0.946, 0.6685], ["O", 0.2085, 0.535, 0.6907], ["O", 0.7627, 0.7972, 0.7091], ["O", 0.0913, 0.0337, 0.8622], ["O", 0.5376, 0.1172, 0.9586], ["Hf", 0.4866, 0.2541, 0.6775], ["O", 0.8824, 0.4888, 0.5162], ["Hf", 0.3652, 0.5586, 0.825], ["O", 0.0918, 0.6488, 0.9761], ["O", 0.9257, 0.2509, 0.7769], ["Hf", 0.8282, 0.5373, 0.7477], ["O", 0.7319, 0.2199, 0.8741], ["O", 0.6835, 0.0831, 0.5034], ["Hf", 0.359, 0.9694, 0.6649], ["O", 0.5064, 0.2192, 0.5541], ["O", 0.557, 0.8628, 0.76], ["O", 0.9909, 0.6004, 0.7385], ["O", 0.0365, 0.744, 0.6704], ["Hf", 0.0652, 0.162, 0.9067], ["O", 0.7518, 0.9975, 0.7337], ["O", 0.1401, 0.148, 0.5975], ["O", 0.2984, 0.1081, 0.5418], ["O", 0.3544, 0.9328, 0.5995], ["O", 0.2996, 0.5899, 0.569], ["Hf", 0.2253, 0.2592, 0.6329], ["O", 0.3026, 0.3601, 0.5336]]}, "definitions": "The barrier for holes is the channel's valence edge less the insulator's, and that for electrons is the insulator's conduction edge less the channel's. By our own rule, the glass's valence edge passes over one filled level for every 20 anions, which in oxides usually puts it 0.2 to 0.7 eV under the highest, and with nitrogen can put it further. Its conduction edge passes over up to as many empty levels that are spread over fewer than ten atoms.", "run_times": ["r²SCAN and HSE06 on the channel's crystal in our DFT code (8 atoms): 279 s on 16 vCPUs (AMD EPYC).", "melt, quench and vibrations of the glass with PET-MAD, 6 runs (97 atoms): 1,733 to 1,949 s each on 4 vCPUs (AMD EPYC).", "r²SCAN relaxation of the glass in our DFT code, 6 runs (97 atoms): 218 to 363 s each on 16 vCPUs (Intel Xeon).", "levels of the glass in our DFT code, once with HSE06 and twice with dielectric-dependent PBE0, 6 runs (97 atoms): 447 to 944 s each on 16 vCPUs (AMD EPYC, Intel Xeon).", "melt and quench of the insulator on the channel with PET-MAD, 10 runs (234 atoms): 416 to 1,401 s each on 16 vCPUs (AMD EPYC, Intel Xeon).", "r²SCAN relaxation of the stack in our DFT code, 10 runs (234 atoms): 412 to 1,398 s each on 16 vCPUs (Intel Xeon)."]}